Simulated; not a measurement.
{"formula": "Ni2TiGa", "space_group": "Fm-3m", "property": "relaxed structure and ground state", "method": {"name": "r²SCAN", "program": "dft", "in_general": "The crystal is relaxed with density functional theory in a plane-wave PAW code, using r²SCAN, a meta-GGA functional, with spin. DFT starts from a learned potential's guess (PET-MAD or PET-OMat) where that lies near the starting structure, and from the starting structure too where the guess goes far. A few collinear magnetic orders are tried wherever a moment survives, and the relaxation keeps the starting symmetry unless such an order lowers it. All this is at 0 K, for perfectly ordered crystals, without zero-point energy, spin–orbit coupling, a Hubbard U or long-range dispersion forces."}, "values": {"volume_Å3_per_atom": 12.4, "density_g_per_cm3": 7.87, "formation_energy_eV_per_atom": -0.555, "cohesive_energy_eV_per_atom": 4.76, "band_gap_eV": 0.0, "magnetic_order": "none"}, "structure": {"cell": {"a": 5.833}, "sites": [["Ni", "8c", 0.25, 0.25, 0.25], ["Ti", "4a", 0, 0, 0], ["Ga", "4b", 0.5, 0.5, 0.5]], "relaxed_in": "r²SCAN", "starting_structure": "a measured one from the Crystallography Open Database", "before_relaxation": {"space_group": "Fm-3m", "cell": {"a": 5.88}, "sites": [["Ni", "8c", 0.25, 0.25, 0.25], ["Ti", "4a", 0, 0, 0], ["Ga", "4b", 0.5, 0.5, 0.5]]}}, "measured": ["Measured at an unlisted temperature: a = 5.880 Å (Dopovidi Akademii Nauk Ukrains'koi RSR, page 1329, 1962; COD 1522461). The relaxed volume is 2.4% smaller."], "notes_on_the_results": {"notes": ["Relaxed Ni₂TiGa: space group Fm-3m, 4 atoms in the primitive cell, 12.40 Å³ per atom, 7.87 g/cm³", "Neighbours: Ni has 4 Ti at 2.53 Å, 4 Ga at 2.53 Å and 6 Ni at 2.92 Å. Ti has 8 Ni at 2.53 Å and 6 Ga at 2.92 Å. Ga has 8 Ni at 2.53 Å and 6 Ti at 2.92 Å.", "Formation energy: −0.555 eV per atom, from ferromagnetic fcc Ni (space group Fm-3m), ω-Ti (space group P6/mmm, lower in r²SCAN than its usual form) and α-Ga (space group Cmce).", "Magnetism: no moments. No lower state came from starting with parallel or opposed spins.", "Band gap (r²SCAN): none, so it is a metal. The density of states at the Fermi level, averaged over about 0.1 eV, is 0.84 per eV per atom."]}, "run_times": {"this_calculation": ["r²SCAN single point, 16 runs: from 3 s (4 atoms, 9×9×9 k-mesh, light settings) to 14 s (8 atoms, 432 k-points, spin-polarised, light settings) on 4 vCPUs, summing to 2.0 min.", "r²SCAN relaxation, 2 runs (4 atoms, 4 steps): 4 s (9×9×9 k-mesh) and 10 s (16×16×16 k-mesh) on 4 vCPUs (AMD EPYC).", "r²SCAN single point with band energies (4 atoms, 1,024 k-points, bands at 145 k-points): 5 s on 4 vCPUs (AMD EPYC).", "Together these used 9.2 vCPU-minutes."]}}